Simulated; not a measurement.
{"what": "The passage of one Pd atom through monolayer 1H-WSe₂ with no defect, at 6% biaxial tension.", "series": ["Metals through monolayer 1H-WSe₂ with no defect, at 6% biaxial tension (the metal changes)", "Pd through monolayer 1H-WSe₂ with no defect, under biaxial tension (the strain changes)"], "method": "Plane-wave PAW DFT in our DFT code, with a smooth cutoff about 450 eV, Gaussian smearing of 0.01 eV, a dipole correction and a search for lower electronic states at each minimum and top. Structures, and every value that names no other method, are from r²SCAN+rVV10 on Γ alone, at its own lattice constant. The values of HSE06+rVV10, rev-vdW-DF2, RPBE are single points at those structures, and not their own minima or saddles. HSE06's rVV10 has our DFT code's own fitted damping. RPBE has no dispersion. Each value under energies includes the change that r²SCAN+rVV10 gave on a Γ-centred 3×3 k-mesh. The periodic cell is neutral, with one guest, and the sheet free-standing, with no substrate, metal film or field. Energies are static, with no zero-point or thermal terms, and with collinear spin and no spin–orbit coupling.", "search": "The learned potential PET-MAD-S 1.6 proposed the structures: it dropped the atom on up to ten spots of each face (or of one, where they're alike) and put it at 16 random places in the sheet, all within 2.6 Å of the cell's middle, and relaxed 7 ways through, of which 3 had their minima relaxed in DFT. The minima and tops given here were then relaxed in r²SCAN+rVV10, with every atom free and the cell fixed, the tops by a climbing elastic band. The atom was also dropped on any of the usual sites that those lacked in r²SCAN+rVV10 itself. The path is the lowest over all those hops, which may be joined through copies by symmetry. Hops that looked far lower than the highest weren't climbed. No path was tried on which the atom stays behind in place of one of the sheet's, so a lower route may exist.", "lab_check": "The barriers are unchecked, as we found no measured one for a metal's passage through a known opening. Against related measurements, mostly on supported sheets or bulk crystals, r²SCAN+rVV10 missed two of our marks. Taking a top under the free atom's energy plus 0.3 eV as passable, it gave 4 of 5 reported outcomes (3 of them inferred with DFT's help), but not the only one that was blocked, Au at bilayer silica. For K on graphene it gave a binding 46% (0.46 eV) stronger, and a height just over 7% lower, than those on graphite, against marks of 25% and 7%. It met our marks on 6 bond lengths in graphene's holes (1.2% off on average; 4 are EXAFS fits of N-doped carbon powders) and on adatoms' sites and magnetism (5 of 6 right, but not Co's site).", "known_errors": "The search can miss a lower path or minimum. A second one, with other random starts and twice the effort, moved 5 of 58 random cases' barriers by over 0.1 eV: one down by 0.4 eV (53%), and four up by 8 to 14%. Another learned potential led DFT to a barrier over 0.1 eV lower in 2 of 27 (by 4 to 5%), and to such a deeper minimum in 1 of 28 (by 7% of its binding). Cells about twice as large moved 10 barriers by 0.05 eV on average (1.5% of their mean, but 45% of the smallest), and their binding energies by up to 7%, though the cases that depend most on the k-mesh weren't among them. In 4 cases VASP, on the same structures, differed by up to 0.02 eV in the barrier (at most 8%) and up to 0.13 eV in the binding energy (29% of that one).", "definitions": "A minimum counts if the guest has pulled none of the sheet's atoms from its place, or else only where no other was found. A landing is the lowest such one that an atom dropped from that side relaxed into, which can lie within the sheet, or at which the proposed paths stopped at over 2.2 Å from the middle on that side, if the way from there has the same top. A barrier is the path's top over that landing, so it leaves out the energy to get away again afterwards. The binding energy is the free atom's and the empty sheet's, less that of the deepest minimum that counts, which needn't lie on the path. A height is over the sheet's middle plane, as that lies about the atom. The solid metal is fcc Pd.", "empty_sheet": {"cell": "W27Se54", "unstrained_lattice_constant_A": 3.299, "faces_are_alike": true, "widest_straight_channel_radius_to_the_nuclei_A": 2.02, "cell_moment_muB": {"r²SCAN+rVV10": 0.0, "HSE06+rVV10": 0.0, "rev-vdW-DF2": 0.0, "RPBE": 0.0}, "highest_filled_and_lowest_empty_level_from_the_upper_vacuum_eV": {"r²SCAN+rVV10": [-5.33, -4.56], "HSE06+rVV10": [-5.57, -4.47]}}, "free_atom_moment_muB": {"r²SCAN+rVV10": 0.0, "HSE06+rVV10": 0.0, "rev-vdW-DF2": 0.0, "RPBE": 0.0}, "outcome": "In r²SCAN+rVV10 the cell's moment is 0 μB at the upper landing and 2 at the top, so the barrier assumes that the spin changes freely on the way.", "energies": {"barrier_from_above_eV": {"r²SCAN+rVV10": 1.46, "HSE06+rVV10": 1.49, "rev-vdW-DF2": 1.57, "RPBE": 1.91}, "binding_energy_eV": {"r²SCAN+rVV10": 2.67, "HSE06+rVV10": 2.27, "rev-vdW-DF2": 2.35, "RPBE": 1.56}, "top_over_the_free_atom_eV": {"r²SCAN+rVV10": -1.21, "HSE06+rVV10": -0.78, "rev-vdW-DF2": -0.78, "RPBE": 0.35}, "deepest_minimum_over_the_solid_metal_eV": {"r²SCAN+rVV10": 1.77}, "top_over_the_solid_metal_eV": {"r²SCAN+rVV10": 3.23}}, "agreement": {"barrier_from_above": "The 4 functionals span 0.45 eV (31% of r²SCAN+rVV10's value), and agree on the sign.", "binding_energy": "The 4 functionals span 1.11 eV (42% of r²SCAN+rVV10's value), and agree on the sign.", "top_over_the_free_atom": "The 4 functionals span 1.56 eV (129% of r²SCAN+rVV10's value), and differ in sign."}, "rates": {"about": "log₁₀ of the passages a second of an atom at the upper landing, by Arrhenius's law with an assumed, and not calculated, attempt frequency of 10¹³ per second. It leaves out getting away on the far side, and the atom's leaving by easier ways.", "at_100_C": {"r²SCAN+rVV10": -6.7, "HSE06+rVV10": -7.1, "rev-vdW-DF2": -8.2, "RPBE": -12.8, "spread_in_decades": 6.1}, "at_400_C": {"r²SCAN+rVV10": 2.1, "HSE06+rVV10": 1.8, "rev-vdW-DF2": 1.2, "RPBE": -1.3, "spread_in_decades": 3.4}}, "landing_from_above": {"height_A": 2.75, "nearest_neighbours_A": {"Se": [2.46, 2.46, 2.46], "W": [2.74]}, "guest_hirshfeld_moment_muB": 0.0, "guest_bader_charge_e": 0.04, "largest_move_of_a_sheet_atom_A": 0.15, "cell_moment_muB": {"r²SCAN+rVV10": 0.0, "HSE06+rVV10": 0.0, "rev-vdW-DF2": 0.0, "RPBE": 0.0}, "highest_filled_and_lowest_empty_level_from_the_upper_vacuum_eV": {"r²SCAN+rVV10": [-5.15, -4.45], "HSE06+rVV10": [-5.4, -4.38]}}, "top_of_the_path": {"height_A": 0.87, "nearest_neighbours_A": {"Se": [2.42, 2.48, 2.65], "W": [2.51, 2.68, 2.74]}, "guest_hirshfeld_moment_muB": 0.04, "guest_bader_charge_e": -0.17, "sheet_bonds_opened": ["Se–W from 2.58 to 4.21 Å", "Se–W from 2.58 to 3.17 Å"], "largest_move_of_a_sheet_atom_A": 1.03, "cell_moment_muB": {"r²SCAN+rVV10": 2.0, "HSE06+rVV10": 0.0, "rev-vdW-DF2": 0.0, "RPBE": 0.0}, "highest_filled_and_lowest_empty_level_from_the_upper_vacuum_eV": {"r²SCAN+rVV10": [-5.29, -4.96], "HSE06+rVV10": [-5.62, -4.9]}, "energy_of_bending_the_sheet_alone_eV": 4.07}, "path": {"about": "From above to below, in r²SCAN+rVV10, without the finer mesh. Energies count from the landing from above, and the images' include the smearing's entropy.", "steps": [{"minimum_eV": 0.0, "height_A": 2.75, "nearest_neighbours_A": {"Se": [2.46, 2.46, 2.46], "W": [2.74]}}, {"hop": "climbed", "top_eV": 0.91, "images_height_A": [2.75, 2.49, 2.14, 1.57, 1.06, 0.9], "images_eV": [0.0, 0.47, 0.91, 0.59, 0.41, 0.36], "images_cell_moment_muB": [0, 0, 0, 0, 0, 0]}, {"minimum_eV": 0.36, "height_A": 0.9, "nearest_neighbours_A": {"Se": [2.47, 2.47, 2.47], "W": [2.47, 2.47, 2.48]}}, {"hop": "climbed", "top_eV": 1.37, "images_height_A": [0.9, 1.02, 0.87, 0.57, 0.2, 0.0], "images_eV": [0.36, 0.47, 1.37, 0.45, 0.38, 0.3], "images_cell_moment_muB": [0.0, 0.0, 0.0, 0.0, 0.0, 0.0]}, {"minimum_eV": 0.3, "height_A": 0.0, "nearest_neighbours_A": {"Se": [2.41, 2.42, 2.55, 2.55], "W": [2.6, 2.81, 2.82]}}, {"hop": "a copy of another by symmetry", "top_eV": 1.37, "images_height_A": [-0.0, -0.2, -0.57, -0.87, -1.02, -0.9], "images_eV": [0.3, 0.38, 0.45, 1.37, 0.47, 0.36], "images_cell_moment_muB": [0.0, 0.0, 0.0, 0.0, 0.0, 0.0]}, {"minimum_eV": 0.36, "height_A": -0.9, "nearest_neighbours_A": {"Se": [2.47, 2.47, 2.47], "W": [2.47, 2.47, 2.48]}}, {"hop": "climbed", "top_eV": 0.6, "images_height_A": [-0.9, -1.44, -1.8, -2.41, -2.93, -3.1, -3.02, -2.84, -2.75], "images_eV": [0.36, 0.56, 0.57, 0.57, 0.53, 0.6, 0.49, 0.18, 0.0], "images_cell_moment_muB": [0, 0, 0, 0, 0, 0, 0, 0, 0]}, {"minimum_eV": 0.0, "height_A": -2.75, "nearest_neighbours_A": {"Se": [2.46, 2.46, 2.46], "W": [2.74]}}], "higher_paths_tops_eV": [1.7]}, "structures": {"about": "Cartesian positions in Å, from r²SCAN+rVV10, of the guest and of 24 of the sheet's atoms about its way.", "cell": [[15.737, 9.086, 0.0], [-15.737, 9.086, 0.0], [0.0, 0.0, 17.0]], "empty": ["W 0.00 2.02 0.00", "Se 1.75 1.01 1.60", "Se 1.75 1.01 -1.60", "W -3.50 -4.04 0.00", "Se -1.75 -5.05 1.60", "Se -1.75 -5.05 -1.60", "W 0.00 -4.04 0.00", "Se 1.75 -5.05 1.60", "Se 1.75 -5.05 -1.60", "W -1.75 -1.01 0.00", "Se 0.00 -2.02 1.60", "Se 0.00 -2.02 -1.60", "W 3.50 -4.04 0.00", "W 1.75 -1.01 0.00", "Se 3.50 -2.02 1.60", "Se 3.50 -2.02 -1.60", "W -5.25 -1.01 0.00", "Se -3.50 -2.02 1.60", "Se -3.50 -2.02 -1.60", "Se -5.25 1.01 1.60", "Se -5.25 1.01 -1.60", "W -3.50 2.02 0.00", "Se -1.75 1.01 1.60", "Se -1.75 1.01 -1.60"], "landing_from_above": ["Pd -1.75 -1.01 2.84", "W 0.03 2.04 0.01", "Se 1.77 1.02 1.61", "Se 1.75 1.01 -1.60", "W -3.50 -4.07 0.01", "Se -1.75 -5.07 1.61", "Se -1.75 -5.05 -1.60", "W 0.01 -4.07 0.01", "Se 1.77 -5.07 1.60", "Se 1.75 -5.05 -1.61", "W -1.75 -1.01 0.11", "Se 0.12 -2.09 1.66", "Se -0.03 -2.00 -1.53", "W 3.50 -4.04 -0.01", "W 1.78 -1.00 0.01", "Se 3.53 -2.02 1.60", "Se 3.50 -2.02 -1.61", "W -5.28 -1.00 0.01", "Se -3.62 -2.09 1.66", "Se -3.47 -2.00 -1.53", "Se -5.26 1.02 1.61", "Se -5.25 1.01 -1.60", "W -3.52 2.04 0.01", "Se -1.75 1.15 1.66", "Se -1.75 0.98 -1.53"], "top_of_the_path": ["Pd -1.68 -2.53 0.98", "W 0.03 2.13 -0.01", "Se 1.76 1.03 1.61", "Se 1.75 0.97 -1.56", "W -3.71 -4.14 0.09", "Se -1.71 -5.07 1.72", "Se -1.70 -4.97 -1.43", "W 0.29 -4.14 0.15", "Se 1.97 -5.18 1.69", "Se 1.85 -5.08 -1.60", "W -2.64 -0.51 -0.18", "Se 0.58 -2.22 1.94", "Se -0.03 -1.98 -1.25", "W 3.59 -4.09 0.01", "W 1.94 -1.04 0.10", "Se 3.71 -2.07 1.63", "Se 3.57 -2.06 -1.59", "W -5.42 -1.12 -0.05", "Se -3.95 -2.15 1.74", "Se -3.80 -2.22 -1.67", "Se -5.20 1.01 1.51", "Se -5.16 1.00 -1.61", "W -3.43 2.23 -0.04", "Se -1.74 1.16 1.57", "Se -1.72 1.26 -1.72"]}, "run_times": ["relaxation with r²SCAN+rVV10 in our DFT code (3 atoms): 8 s on 8 vCPUs (AMD EPYC).", "starting structures, relaxed by the learned potential PET-MAD-S 1.6 (81 atoms): 40 s on 4 vCPUs (AMD EPYC).", "r²SCAN+rVV10 relaxations in our DFT code, with searches for lower electronic states, 12 runs (81 to 82 atoms): 154 to 550 s each on 16 vCPUs (AMD EPYC, Intel Xeon).", "a search for resting places and paths, by the learned potential PET-MAD-S 1.6 (82 atoms): 658 s on 8 vCPUs (Intel Xeon).", "r²SCAN+rVV10 climbing elastic band in our DFT code, with a search for lower electronic states at its top, 6 runs (82 atoms): 865 to 3,733 s each on 16 vCPUs (AMD EPYC, Intel Xeon).", "single points in our DFT code, with searches for lower electronic states, by r²SCAN+rVV10, rev-vdW-DF2, RPBE, 4 runs (1 to 82 atoms): 143 to 1,955 s each on 16 vCPUs (AMD EPYC, Intel Xeon).", "HSE06+rVV10 single point in our DFT code, started from r²SCAN+rVV10's, with searches for lower electronic states, 2 runs (82 atoms): 53 to 76 s each on one H100.", "single points in our DFT code, with searches for lower electronic states, by r²SCAN+rVV10 (81 atoms): 1,695 s on 16 vCPUs (Intel Xeon).", "HSE06+rVV10 single point in our DFT code, started from r²SCAN+rVV10's, with searches for lower electronic states, 2 runs (1 to 81 atoms): 25 to 50 s each on one H200.", "r²SCAN+rVV10 relaxation of the solid metal in our DFT code (1 atoms): 8 s on 8 vCPUs (AMD EPYC)."]}